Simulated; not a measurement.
{"formula": "BiMg2RhO6", "space_group": "R3", "property": "electronic permittivity and Born charges", "method": {"name": "HSE06 perturbation theory, with the ions held, on the structure from r²SCAN", "program": "dft", "known_error": "In our tests of HSE06 on 19 crystals without moments, the electronic permittivity was typically 2% from the measured one, and at worst 35% too low."}, "notes": ["The indices and the reflectance, at normal incidence, hold well below the gap and above the vibrations, and the polarisability is by Clausius and Mossotti's relation. A single permittivity is a mean over directions, and the single index and the reflectance follow from the mean electronic permittivity. The principal indices are listed lowest first, and the birefringence is their spread.", "Tensors have x along a and y in the plane of a and b, and a Born tensor is that of the atom at its site's listed position, with a row for each direction of the field. An element's sites are numbered in the structure's order.", "The structure's stability wasn't tested in HSE06.", "The values leave out spin–orbit coupling."], "caution": "Some of these results are doubtful; see the notes after them.", "structure": {"cell": {"a": 5.263, "c": 14.082}, "sites": [["Bi", "3a", 0, 0, 0], ["Mg", "3a", 0, 0, 0.207], ["Mg", "3a", 0, 0, 0.7147], ["Rh", "3a", 0, 0, 0.5099], ["O", "9b", 0.0085, 0.6958, 0.1076], ["O", "9b", 0.0519, 0.3679, 0.271]], "relaxed_in": "r²SCAN", "starting_structure": "a calculated one from the Alexandria database"}, "values": {"electronic_permittivity": 7.54, "refractive_index": 2.75, "principal_refractive_indices": [2.723, 2.723, 2.792], "birefringence": 0.069, "reflectance_below_the_gap": 0.217, "electronic_polarisability_Å3_per_formula_unit": 18.4, "electronic_permittivity_tensor": [[7.42, 0, 0], [0, 7.42, 0], [0, 0, 7.8]], "born_charges_e": [{"site": "Bi", "mean": 5.23, "tensor": [[5.14, -1.0, 0], [1.0, 5.14, 0], [0, 0, 5.41]]}, {"site": "Mg1", "mean": 2.13, "tensor": [[2.16, -0.32, 0], [0.32, 2.16, 0], [0, 0, 2.06]]}, {"site": "Mg2", "mean": 2.05, "tensor": [[2.11, 0.28, 0], [-0.28, 2.11, 0], [0, 0, 1.93]]}, {"site": "Rh", "mean": 1.83, "tensor": [[1.85, 1.13, 0], [-1.13, 1.85, 0], [0, 0, 1.78]]}, {"site": "O1", "mean": -1.87, "tensor": [[-2.21, 0.21, -0.64], [0.43, -1.68, 0.31], [-0.59, -0.18, -1.7]]}, {"site": "O2", "mean": -1.88, "tensor": [[-1.61, -0.11, 0.46], [-0.27, -2.0, 0.2], [0.71, 0.34, -2.03]]}]}, "ground_state": {"method": "r²SCAN", "program": "dft", "energy_above_hull_meV_per_atom": 63, "magnetic_order": "none"}, "notes_on_the_results": {"notes": ["Where the gap without exact exchange is narrow or closed, as it is here, HSE06's electronic permittivity can be far off. In our test on PbS, as HSE06 relaxed it, it was 24% too low.", "The remaining notes are on the crystal's structure and ground state.", "In r²SCAN, a gap as narrow as this crystal's is often half the real one, or less."]}, "run_times": {"this_property": ["HSE06 single point (10 atoms, 4×4×4 k-mesh): 15 s on 16 vCPUs (Intel Xeon).", "HSE06 DFPT permittivity and Born charges with their ground state (10 atoms, 4×4×4 k-mesh, further k-points of its own for the field's response): 1.8 min on 16 vCPUs (Intel Xeon).", "Together these used 33 vCPU-minutes."]}}